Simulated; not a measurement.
{"formula": "Y3Fe5O12", "space_group": "Ia-3d", "property": "the gap and the moments in a hybrid functional", "method": {"name": "a hybrid functional, starting from the crystal as relaxed in r²SCAN+U (U = 2.5 eV on Fe)", "program": "dft", "settings": {"hybrid": "r2SCANh"}, "run_in": "r²SCANh", "as_run": ["The DFT code calculated the crystal as relaxed in r²SCAN+U, with no atom moved and in its magnetic order, in r²SCANh, which has 10% exact exchange at every range, with the rest of exchange and correlation from r²SCAN."], "in_general": "Bands and any moments are made self-consistent in the hybrid from the ground state's magnetic order, with atoms held and without spin–orbit coupling. The less a crystal screens, the more exact exchange it needs. In our tests against 125 nonmagnetic solids' measured gaps, HSE06 was mostly nearer where PBE0 gave under 5 eV, which averaged 0.5 too wide. PBE0 was nearer above. Beyond 6.5 eV both fell short. The DFT code gives the levels and the moments, and our own scripts find the band edges among them."}, "notes": ["The DFT code calculated the crystal as relaxed in r²SCAN+U, with no atom moved and in its magnetic order, in r²SCANh, which has 10% exact exchange at every range, with the rest of exchange and correlation from r²SCAN."], "structure": {"cell": {"a": 12.394}, "sites": [["Y", "24c", 0.125, 0, 0.25], ["Fe", "16a", 0, 0, 0], ["Fe", "24d", 0.375, 0, 0.25], ["O", "96h", 0.0268, 0.0568, 0.6507]], "relaxed_in": "r²SCAN+U (U = 2.5 eV on Fe)", "starting_structure": "a measured one from the Crystallography Open Database"}, "values": {"band_gap_by_r²SCANh_in_eV": 2.78}, "notes_on_the_results": {"notes": ["Band gap (r²SCANh): 2.78 eV, from the top of the valence bands at Γ in the majority spin to the bottom of the conduction bands at Γ in the other. The least direct gap within one spin is 2.90 eV, at Γ. r²SCAN+U's own gap is 2.24 eV, and its least direct gap within one spin is 2.35 eV.", "Moments in r²SCANh: Fe1 3.98 (3.98 before), Fe2 3.71 (3.71 before) μB, with a net moment of 5.00 μB per formula unit."]}, "run_times": {"this_calculation": ["r²SCANh single point (80 atoms, 2×2×2 k-mesh, spin-polarised): 6.1 min on 32 vCPUs (AMD EPYC)."]}}